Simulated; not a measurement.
{"formula": "YAg2Zn4", "space_group": "I4/mmm", "property": "plasma frequency and Fermi velocity", "method": {"name": "r²SCAN", "program": "The DFT code and BoltzTraP2 26.3.1", "known_error": "In our tests on 28 metals, its plasma frequencies missed the measured ones by 13% in the median and were mostly too high, most of all in the magnets Fe and FeSn, at 1.7 and 2.6 times the measured."}, "notes": ["BoltzTraP2 interpolated the bands from 2844 irreducible k-points. The sums over the Fermi surface are at 300 K, without spin–orbit coupling. The plasma frequency is Drude's, unscreened. All electrons are taken to have one mean free path λ, which isn't calculated. Correlations that make electrons heavier are left out."], "structure": {"cell": {"a": 6.688, "c": 5.351}, "sites": [["Y", "2a", 0, 0, 0], ["Ag", "4d", 0, 0.5, 0.25], ["Zn", "8h", 0.3114, 0.3114, 0]], "relaxed_in": "r²SCAN", "starting_structure": "a calculated one from the Alexandria database"}, "values": {"plasma_frequency_eV": 5.16, "rms_fermi_velocity_1e5_m_per_s": 7.49, "resistivity_times_mean_free_path_1e-16_ohm_m2": 14.4, "lowest_plasma_frequency_eV": 4.93, "highest_plasma_frequency_eV": 5.59, "resistivity_times_mean_free_path_along_best_axis_1e-16_ohm_m2": 12.1, "resistivity_times_mean_free_path_along_worst_axis_1e-16_ohm_m2": 15.9}, "ground_state": {"method": "r²SCAN", "program": "dft", "energy_above_hull_meV_per_atom": 46, "magnetic_order": "none"}, "notes_on_the_results": {"notes": ["The plasma frequency is 4.93 eV in the ab plane and 5.59 along c, with a root mean square of 5.16. On their own k-mesh, these sums have 0.31 states per eV and atom at the Fermi level.", "The resistivity times λ is 15.9 × 10⁻¹⁶ Ω m² in the ab plane and 12.1 along c, with a harmonic mean of 14.4."]}, "run_times": {"this_property": ["r²SCAN single point with band energies, 2 runs (7 atoms, 360 k-points): 12 s (bands at 75 k-points) and 14 s (bands at 163 k-points) on 4 vCPUs (AMD EPYC).", "r²SCAN single point with band energies, 8 runs (7 atoms, 360 k-points): from 10 s (bands at 320 k-points) to 20 s (bands at 1,422 k-points) on 16 vCPUs (AMD EPYC), summing to 1.8 min.", "BoltzTraP2, band interpolation and Boltzmann transport, 5 runs (7 atoms, 3 bands): from 9 s (163 irreducible k-points) to 66 s (2,844 irreducible k-points) on 4 vCPUs (AMD EPYC), summing to 1.8 min.", "Together these used 37 vCPU-minutes."]}}